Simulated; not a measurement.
{"material": "amorphous SiO₂/largely crystalline HfO₂ with an oxide layer of 50% Sn and 50% W, at 10.9×10¹⁴ cations/cm²", "family": "thinner and thicker dipole layers between amorphous silica and largely crystalline hafnia", "design": {"dopant": "W", "codopant": "Sn", "share": 50, "cations": 12}, "added_cations_1e14_per_cm2": {"Sn": 5.44, "W": 5.44}, "method": "Learned potentials made this structure. NEP89 quenched the two films, and PET-MAD relaxed them, and then, with every mass set to 25 u, melted the middle of the stack at 5000 K, held it at 3200 K for 4.5 ps, cooled it to 1400 K in 9 ps and then to 100 K, and relaxed it. r²SCAN at 500 eV (PAW, Γ point, dipole correction) then relaxed it for up to 12 steps, towards 0.12 eV/Å. Atoms tagged 0 stayed where the potentials put them, and those tagged 2 moved as one body. The undoped stacks' and crystalline oxides' values were calculated beforehand in the DFT code, with the same PAW files. A threshold shift is the vacuum step of a blank, which is the same stack with a layer of HfO₂, less this stack's. The blank's layer has as many cations as this one. What HSE06 adds to the blank is taken from a blank with eight. No cell was tested for whether bonds still join the silica to the hafnia.", "check_against_measurements": "At this dose the method failed its check. With La, Al and Y, mean shifts from the blank were 0.37 V off, where predicting no shift gives 0.29, though the three came out in the measured order. From the stack with no layer, which wasn't the check's zero, they were 0.20 V off. The measured values were interpolated or scaled from other doses, and the other elements and quantities are unchecked at this one. No measured shift was compared for Sn. No measured shift was compared for W.", "limits": "There is no silicon channel, gate metal or fixed charge, and the layer was put at the interface by hand. The potentials have no explicit long-range electrostatics. PET-MAD's energies favour large dipoles more than r²SCAN's do, so it probably exaggerates differences between layers. The slab's free faces can set its gap. The melt's height is fixed by an assumed volume for each oxide, which the added thickness mostly repeats.", "note": "This is one small glass. Its step scatters from glass to glass by 0.6 to 1.2 V, depending on the layer, so only the mean of many is a prediction. A state's shares are as the DFT code divides it among the atoms, and another division would give other shares.", "zero_of_the_shifts": "The blank only adds HfO₂ to HfO₂, which should shift nothing, yet its vacuum step lies 0.41 ± 0.05 V from that of the stack with no layer, for an unknown cause. So the zero of these shifts is unsure by about that much, and those from the blank were mostly more negative than the measured ones.", "threshold_shift_of_all_cells_V": {"mean": -0.424, "standard_error": 0.084, "cells": 115, "mean_from_the_stack_with_no_layer": -0.031}, "r2SCAN": {"vacuum_step_hafnia_less_silica_eV": -1.596, "slab_gap_eV": 2.89, "highest_filled_state_shares": {"O": 0.95, "Si": 0.0, "Hf": 0.05, "W": 0.0, "Sn": 0.0}, "lowest_empty_state_shares": {"O": 0.53, "Si": 0.02, "Hf": 0.0, "W": 0.15, "Sn": 0.29}, "threshold_shift_V": -0.259, "largest_force_left_eV_per_angstrom": 1.32, "dopants": {"Sn": {"effective_coordination_number": 4.98, "oxygen_bond_angstrom": 2.022, "share_of_its_oxygens_on_Si": 0.3, "share_of_its_oxygens_on_Hf": 0.04}, "W": {"effective_coordination_number": 4.46, "oxygen_bond_angstrom": 1.822, "share_of_its_oxygens_on_Si": 0.04, "share_of_its_oxygens_on_Hf": 0.44}}, "Si_O_Si_bridges": 44, "oxygens_on_one_Si": 8, "O_O_bonds": 0}, "structure_from_the_learned_potentials": {"cell_angstrom": [10.5, 10.5, 32.0], "elements": "O O Si O O Si O Si Si O O O Si O O O O O O O O O O Si O O O O O Si Si O Si Si O O O O Si O O O O Si Si O Si Si Si O O Si Si O Si O O O Si O O O Si O Si O O Si O O O Si O O Hf O O O Hf O Hf O O O O O O Hf O O Hf O O O O O Hf O Hf O Hf O Hf O Hf Hf O Hf Hf Hf O Hf O O Hf O O Hf O Hf O Hf O O O O O O O O Hf Hf O Hf O O O O Hf O Hf O O O O O O O O O W W O O O O O Sn O W O O O Sn O O O O Sn O Sn W O O O O O W O O O W Sn O O Sn", "tags": "101110010000011110111100011001100101111000100010100000101101001000011010121221211211122112111121122211222212222121212122112212211112111222211212111111111111111111111111111111111111111111", "positions_angstrom": [[6.666, 7.306, 11.402], [4.267, 9.809, 8.861], [2.704, 1.779, 11.714], [10.062, 2.568, 14.069], [1.122, 2.231, 11.919], [1.011, 0.326, 6.814], [6.202, 9.382, 6.94], [7.864, 0.253, 12.121], [4.406, 6.244, 7.282], [1.91, 1.123, 5.712], [3.037, 5.492, 7.673], [6.726, 3.792, 5.253], [10.164, 8.204, 6.701], [0.759, 6.241, 10.312], [9.39, 0.778, 12.423], [3.293, 1.067, 13.042], [9.081, 3.227, 11.555], [7.624, 4.59, 7.671], [2.257, 9.051, 10.366], [7.052, 10.279, 13.423], [3.784, 3.002, 11.488], [2.779, 1.026, 10.29], [8.337, 10.475, 7.931], [10.288, 6.881, 9.242], [7.386, 8.302, 8.979], [2.048, 4.128, 9.469], [8.063, 9.502, 11.146], [5.408, 3.419, 7.534], [9.9, 5.67, 8.236], [2.813, 7.922, 11.364], [5.391, 6.922, 12.308], [10.489, 1.35, 7.519], [3.357, 1.663, 6.239], [2.086, 5.403, 10.483], [8.288, 2.269, 6.599], [2.313, 4.944, 12.043], [3.128, 6.641, 10.359], [4.959, 5.402, 11.83], [7.786, 8.052, 10.516], [9.252, 4.658, 5.749], [2.946, 2.609, 7.52], [0.332, 9.541, 6.088], [4.27, 8.088, 12.048], [2.288, 4.052, 7.848], [7.985, 3.82, 6.28], [8.599, 2.178, 9.235], [7.853, 2.731, 10.548], [4.647, 9.438, 7.32], [2.786, 10.2, 9.394], [0.233, 6.815, 6.066], [1.908, 10.267, 8.038], [6.268, 4.406, 8.524], [8.918, 1.454, 7.837], [4.84, 5.424, 5.916], [3.828, 4.376, 12.304], [10.433, 8.205, 8.315], [1.649, 7.898, 12.499], [6.724, 3.8, 9.982], [7.622, 9.087, 7.594], [9.114, 7.18, 10.341], [4.16, 0.255, 6.466], [5.475, 5.844, 8.491], [10.079, 2.248, 12.439], [4.175, 7.852, 7.072], [10.364, 5.351, 6.704], [8.543, 8.26, 6.541], [1.026, 4.237, 6.847], [1.121, 8.245, 14.002], [7.179, 5.54, 15.709], [4.233, 2.712, 5.322], [7.126, 1.507, 11.34], [5.255, 3.833, 5.938], [5.828, 2.731, 21.194], [6.753, 0.788, 26.687], [7.193, 2.586, 22.66], [6.756, 4.287, 26.697], [1.502, 0.786, 26.688], [8.213, 0.755, 22.946], [2.797, 9.528, 26.319], [9.695, 7.945, 19.219], [7.043, 6.103, 22.611], [9.523, 2.536, 24.928], [3.034, 0.601, 22.439], [9.44, 1.083, 19.23], [2.077, 4.892, 16.044], [9.195, 7.788, 26.74], [6.801, 6.034, 24.735], [4.447, 4.33, 21.379], [5.625, 4.429, 23.062], [6.798, 9.537, 24.73], [1.735, 5.953, 22.629], [0.503, 0.796, 23.086], [8.73, 2.578, 21.296], [3.07, 7.735, 23.122], [6.802, 2.544, 24.733], [2.92, 4.225, 22.775], [9.576, 4.5, 21.304], [1.55, 6.032, 24.735], [2.8, 2.531, 26.321], [6.754, 7.789, 26.689], [7.022, 9.568, 22.591], [8.151, 4.403, 22.874], [8.049, 9.534, 26.314], [4.27, 9.53, 24.928], [0.136, 0.785, 25.214], [8.05, 2.534, 26.318], [3.037, 8.79, 20.909], [8.05, 6.034, 26.32], [2.799, 6.029, 26.323], [0.135, 7.784, 25.214], [3.943, 7.782, 26.746], [4.687, 0.983, 21.113], [3.948, 4.28, 26.747], [2.543, 5.833, 18.405], [5.384, 7.782, 25.218], [0.416, 6.122, 21.154], [4.272, 6.032, 24.935], [9.666, 0.724, 21.494], [1.502, 7.781, 26.69], [0.139, 4.285, 25.218], [4.232, 0.345, 19.018], [1.813, 9.461, 22.58], [9.194, 0.782, 26.739], [9.521, 9.536, 24.922], [10.267, 7.384, 14.345], [3.942, 0.776, 26.741], [1.552, 2.541, 24.734], [2.364, 7.798, 14.948], [0.417, 4.203, 22.92], [5.404, 9.288, 21.265], [0.442, 2.554, 18.858], [5.389, 4.284, 25.222], [0.787, 2.072, 20.833], [1.931, 2.408, 22.502], [8.515, 7.768, 16.26], [4.275, 2.534, 24.934], [1.548, 9.532, 24.732], [9.198, 4.283, 26.741], [5.384, 0.782, 25.216], [0.448, 7.776, 23.06], [9.628, 7.83, 21.334], [1.505, 4.284, 26.696], [5.691, 0.81, 22.954], [9.522, 6.034, 24.931], [6.578, 0.7, 19.985], [0.849, 9.842, 14.223], [5.614, 7.775, 23.147], [1.841, 2.126, 15.042], [9.726, 4.968, 15.55], [3.236, 6.136, 21.198], [3.508, 4.392, 17.843], [8.731, 6.315, 14.915], [8.236, 6.059, 13.311], [3.182, 8.596, 17.567], [5.504, 6.769, 13.916], [0.471, 7.205, 17.067], [4.09, 4.055, 13.905], [3.805, 2.066, 14.721], [2.327, 3.058, 18.217], [4.169, 10.061, 17.419], [3.384, 2.573, 20.996], [8.162, 7.841, 22.845], [10.484, 2.282, 16.815], [6.922, 0.481, 15.27], [3.389, 0.68, 16.321], [4.615, 4.3, 19.214], [7.092, 1.476, 17.336], [7.925, 9.412, 18.129], [0.669, 3.673, 15.464], [5.716, 9.788, 16.521], [0.134, 0.712, 15.418], [9.73, 8.405, 17.505], [5.59, 6.33, 21.136], [0.197, 9.899, 17.182], [8.382, 6.111, 21.023], [5.736, 1.918, 14.781], [8.414, 9.594, 21.05], [4.289, 7.715, 21.682], [8.769, 0.168, 15.665], [4.47, 3.603, 16.389], [0.419, 9.542, 21.169], [7.754, 0.567, 18.691], [5.298, 5.256, 15.192], [10.044, 4.113, 19.332], [4.302, 6.07, 16.706], [2.407, 6.876, 16.642]]}, "structure_after_r2SCAN": {"cell_angstrom": [10.5, 10.5, 32.0], "elements": "O O Si O O Si O Si Si O O O Si O O O O O O O O O O Si O O O O O Si Si O Si Si O O O O Si O O O O Si Si O Si Si Si O O Si Si O Si O O O Si O O O Si O Si O O Si O O O Si O O Hf O O O Hf O Hf O O O O O O Hf O O Hf O O O O O Hf O Hf O Hf O Hf O Hf Hf O Hf Hf Hf O Hf O O Hf O O Hf O Hf O Hf O O O O O O O O Hf Hf O Hf O O O O Hf O Hf O O O O O O O O O W W O O O O O Sn O W O O O Sn O O O O Sn O Sn W O O O O O W O O O W Sn O O Sn", "tags": "101110010000011110111100011001100101111000100010100000101101001000011010121221211211122112111121122211222212222121212122112212211112111222211212111111111111111111111111111111111111111111", "positions_angstrom": [[6.717, 7.33, 11.334], [4.267, 9.809, 8.861], [2.826, 1.836, 11.589], [10.272, 2.626, 13.96], [1.254, 2.284, 11.824], [1.011, 0.326, 6.814], [6.202, 9.382, 6.94], [7.983, 0.315, 12.085], [4.406, 6.244, 7.282], [1.91, 1.123, 5.712], [3.037, 5.492, 7.673], [6.726, 3.792, 5.253], [10.164, 8.204, 6.701], [0.763, 6.229, 10.31], [9.53, 0.832, 12.299], [3.516, 1.057, 12.839], [9.179, 3.29, 11.498], [7.624, 4.59, 7.671], [2.271, 9.128, 10.4], [7.233, 10.351, 13.425], [3.89, 3.072, 11.39], [2.858, 1.108, 10.167], [8.337, 10.475, 7.931], [10.288, 6.881, 9.242], [7.386, 8.302, 8.979], [2.072, 4.14, 9.475], [8.099, 9.569, 11.095], [5.408, 3.419, 7.534], [9.9, 5.67, 8.236], [2.868, 7.962, 11.329], [5.452, 6.972, 12.226], [10.489, 1.35, 7.519], [3.357, 1.663, 6.239], [2.112, 5.428, 10.471], [8.288, 2.269, 6.599], [2.404, 4.974, 12.034], [3.126, 6.689, 10.313], [5.012, 5.476, 11.719], [7.836, 8.104, 10.502], [9.252, 4.658, 5.749], [2.946, 2.609, 7.52], [0.332, 9.541, 6.088], [4.335, 8.134, 11.987], [2.288, 4.052, 7.848], [7.985, 3.82, 6.28], [8.599, 2.178, 9.235], [7.906, 2.786, 10.544], [4.647, 9.438, 7.32], [2.798, 10.226, 9.371], [0.233, 6.815, 6.066], [1.908, 10.267, 8.038], [6.268, 4.406, 8.524], [8.918, 1.454, 7.837], [4.84, 5.424, 5.916], [3.937, 4.425, 12.239], [10.433, 8.205, 8.315], [1.752, 7.894, 12.507], [6.754, 3.833, 9.989], [7.622, 9.087, 7.594], [9.149, 7.213, 10.355], [4.16, 0.255, 6.466], [5.475, 5.844, 8.491], [10.208, 2.303, 12.334], [4.175, 7.852, 7.072], [10.364, 5.351, 6.704], [8.543, 8.26, 6.541], [1.026, 4.237, 6.847], [1.418, 8.503, 13.973], [7.616, 5.552, 15.418], [4.233, 2.712, 5.322], [7.198, 1.588, 11.387], [5.255, 3.833, 5.938], [6.378, 3.054, 21.0], [7.369, 1.12, 26.482], [7.76, 2.921, 22.448], [7.372, 4.62, 26.492], [2.118, 1.118, 26.482], [8.786, 1.083, 22.752], [3.413, 9.861, 26.113], [10.198, 8.322, 19.062], [7.624, 6.432, 22.395], [10.139, 2.868, 24.723], [3.596, 0.929, 22.241], [9.95, 1.336, 19.029], [2.38, 5.079, 15.925], [9.81, 8.12, 26.534], [7.417, 6.367, 24.53], [5.008, 4.65, 21.208], [6.234, 4.754, 22.858], [7.414, 9.87, 24.525], [2.308, 6.273, 22.427], [1.081, 1.131, 22.878], [9.264, 2.898, 21.069], [3.681, 8.089, 22.951], [7.418, 2.876, 24.528], [3.503, 4.554, 22.603], [10.146, 4.825, 21.08], [2.166, 6.364, 24.53], [3.416, 2.864, 26.116], [7.37, 8.121, 26.484], [7.585, 9.899, 22.388], [8.749, 4.735, 22.656], [8.665, 9.867, 26.109], [4.886, 9.863, 24.723], [0.752, 1.118, 25.009], [8.666, 2.866, 26.113], [3.566, 9.078, 20.712], [8.666, 6.367, 26.115], [3.414, 6.362, 26.118], [0.751, 8.117, 25.009], [4.559, 8.114, 26.54], [5.222, 1.313, 20.927], [4.564, 4.612, 26.542], [3.014, 6.044, 18.28], [6.0, 8.114, 25.012], [0.977, 6.45, 20.96], [4.888, 6.364, 24.73], [10.216, 1.055, 21.295], [2.117, 8.114, 26.485], [0.754, 4.617, 25.013], [4.623, 0.616, 18.876], [2.381, 9.802, 22.375], [9.81, 1.114, 26.534], [10.137, 9.868, 24.717], [10.558, 7.84, 14.561], [4.558, 1.109, 26.536], [2.168, 2.874, 24.529], [2.693, 8.091, 14.89], [1.01, 4.517, 22.697], [5.953, 9.607, 21.074], [0.906, 2.844, 18.649], [6.005, 4.616, 25.016], [1.313, 2.417, 20.624], [2.479, 2.751, 22.294], [8.8, 7.723, 16.33], [4.89, 2.867, 24.729], [2.164, 9.865, 24.526], [9.814, 4.615, 26.536], [6.0, 1.114, 25.01], [1.054, 8.104, 22.85], [10.194, 8.158, 21.161], [2.121, 4.617, 26.491], [6.273, 1.137, 22.745], [10.138, 6.367, 24.726], [7.056, 1.016, 19.762], [1.255, 10.123, 13.995], [6.212, 8.102, 22.934], [2.154, 2.349, 14.78], [10.197, 5.202, 14.64], [3.796, 6.462, 21.018], [3.987, 4.61, 17.723], [9.068, 6.581, 14.794], [8.42, 6.974, 13.291], [3.647, 8.75, 17.472], [5.632, 6.8, 13.821], [0.873, 7.28, 17.032], [4.329, 4.067, 13.798], [4.091, 2.049, 14.468], [2.814, 3.26, 18.093], [4.515, 10.282, 17.31], [3.926, 2.906, 20.815], [8.753, 8.178, 22.649], [10.862, 2.556, 16.62], [7.287, 0.674, 15.214], [3.682, 0.822, 16.143], [5.133, 4.586, 19.06], [7.684, 1.738, 17.106], [8.387, 9.663, 17.939], [0.988, 3.91, 15.199], [6.096, 10.037, 16.489], [0.484, 0.922, 15.239], [10.16, 8.552, 17.32], [6.154, 6.662, 20.934], [0.625, 10.035, 16.913], [8.948, 6.443, 20.812], [6.026, 2.05, 14.665], [8.943, 9.936, 20.834], [4.85, 8.045, 21.491], [9.157, 0.241, 15.407], [4.984, 3.8, 16.337], [0.966, 9.876, 20.982], [8.262, 0.812, 18.508], [5.683, 5.274, 15.056], [10.565, 4.433, 19.105], [4.677, 6.225, 16.496], [2.8, 7.045, 16.505]]}, "run_times": ["melt and quench of 2 cells with the learned potential PET-MAD, 64 runs (186 atoms): 2,515 to 9,291 s each on 4 vCPUs (AMD EPYC, Intel Xeon).", "r²SCAN relaxation, 127 runs (186 atoms): 167 to 864 s each on 16 vCPUs (AMD EPYC, Intel Xeon).", "HSE06 single point, 4 runs (186 atoms): 613 to 890 s each on 16 vCPUs (AMD EPYC)."]}